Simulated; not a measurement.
{"film": "amorphous In–Ga–Zn oxide (In:Ga:Zn = 1:3:2)", "defect": "one H in an oxygen vacancy", "method": "Plane-wave PAW DFT in VASP 6.6.1, with the potentials In_d, Ga_d_GW, Zn, O and H, at 450 eV, in a periodic amorphous cell of about 72 metal atoms, made self-consistent at the one k-point (¼, ¼, ¼). Each run begins with a rough one in PBEsol, which in a charged cell gives a BRMIX warning, as it starts from neutral atoms. Every run is a single point at a structure that r²SCAN relaxed in our DFT code, in a cell that a learned potential had quenched. A defect's structure is a minimum from a search about one site. It needn't be the lowest there, nor its charge the stable one. The cell has one defect for about 100 O, and a uniform background cancels any charge. Its O are matched to the perfect film's by the least movement, which also names any vacant site, and a distance from the defect is from the nearest of that site and its H. r²SCAN and LAK are meta-GGAs, and HSE06 is a screened hybrid. A shift is a core electron's binding energy, as XPS sees it, less its element's mean in the perfect cell. An initial-state shift has no hole, and is that of the depth of r²SCAN's 1s level, for the metals too. A shift with the hole comes from the cost in total energy of taking an electron from one atom's O 1s, In 3d, Ga 2p or Zn 2p shell and out of the cell, while the valence electrons relax, without spin, and the atoms and the other core electrons are held. That cost less the 1s level's depth is set against its mean over eight O, or two atoms of that metal, drawn at random from the perfect cell, and the difference is added to the initial-state shift. A defect's cell is aligned with the perfect one on the levels of the half of the atoms that lie furthest from the defect. The atoms described are any hydroxyl's O, the nearest metal to any H on metal and, where electrons are trapped, the nearby metal or pair of metals whose spheres gain most s electrons in r²SCAN. Beside an H, those must also match the metals that hold the electrons in our DFT code. If that leaves no O or no metal, the most changed one is added, which is that within 4 Å whose 1s level the defect moves most, up or down. In, Ga and Zn count as bonded to O within 2.65, 2.35 and 2.5 Å, and to H within 2.45, 2.2 and 2.25, and H to O within 1.3.", "film's_making": "The film is modelled by 8 cubic, periodic and stoichiometric cells of 168 atoms, with no surface and no hydrogen of their own. A learned potential cooled each from a melt, at 10 K/ps from 1,900 to 700 K, at no pressure. r²SCAN relaxed the cells to zero pressure, though a cube keeps a shear stress of about 1 GPa, and aged them: it put a vacancy (neutral, and +2) or a proton at each O, or a hydride beside each metal atom, relaxed, undid that and relaxed again, and kept any form that was over 0.04 eV lower with no O–O or metal–metal bond. A wider search can still find lower ones. A sputtered or ALD film isn't made so, and its structure may differ.", "known_errors": "An initial-state shift can have the wrong sign beside a defect: in our first 450 or so defects, r²SCAN's hole added 0.4 to 1.0 eV at a hydroxyl, and took 0.3 to 1.0 eV from a metal with trapped electrons, 0.2 ± 0.1 from a hydride's metal and 0.1 ± 0.2 from an O beside a vacancy. Beside a charged defect that was alone, with no free carriers, the shifts would be roughly 0.2 eV higher for each positive charge and lower for each negative one, which can be 100% of them, and that isn't added. The few drawn atoms leave the zero of the shifts with a hole unsure by about 0.04 eV, or 8% of a shift of 0.5 eV. In five defects' cells, a cutoff of 600 eV or four k-points moved r²SCAN's shifts by at most 0.01 eV, or 2% of their mean size. Between gases, such shifts were within about 5% of those of PySCF with all electrons, though each metal had only two or three gases. No larger cell was tried, and no second code has repeated a film.", "lab_check": "Against hydroxyls' measured O 1s shifts in eight crystalline hydroxides and oxyhydroxides, r²SCAN's were 14% (0.16 eV) off on average, mostly too small, which passes our bar of 25%. LAK's and HSE06's were 12% off. In amorphous InGaZnO₄, ZnGa₂O₄ and ZnAl₂O₄, seven separations of O 1s from a metal's line, less the same in that metal's own oxide, were 92% (0.23 eV) off in r²SCAN, which misses that bar, though the sources themselves scatter by 0.1 to 0.3 eV. The shifts of metal–metal bonds in GaSe and InSe had the right sign and were 33% too small, but are too few for a test. No shift at a vacancy or a hydride was checked.", "series": "XPS shifts: single H atoms in oxygen vacancies in amorphous In–Ga–Zn oxide (In:Ga:Zn = 1:3:2)", "cell": {"name": "cell 3, site 119", "atoms_with_no_defect": "In12 Ga36 Zn24 O96", "side_Å": 12.78, "film's_density_g/cm³": 5.48}, "charge": "−1", "hydrogen_is": "H on metal", "metals_about_the_vacant_site_in_the_perfect_film": "InGaZn", "atoms_within_4_Å_of_the_defect_or_described_below,_by_their_numbers_in_this_cell,_xyz_in_Å": "the vacant site: -0.14 -1.54 1.42; H 167: 0.00 0.00 0.00; Zn 69: -0.39 -1.66 -0.07; Ga 46: 0.85 -2.67 1.94; Zn 57: 0.44 1.53 0.40; In 7: -1.87 -0.01 2.18; O 107: -2.68 -1.75 1.27; O 127: 2.51 0.25 -0.71; O 134: -1.93 -1.23 -1.29; Zn 52: 1.49 -0.72 -2.10; O 145: -0.59 1.61 2.12; O 74: -0.42 2.49 -1.19; O 165: -2.79 0.81 0.20; O 142: 1.11 -2.42 3.92; O 150: 2.59 -2.60 0.80; O 162: 0.74 -2.47 -1.55; Ga 14: -2.49 -3.53 1.73; O 132: -1.08 -0.24 4.13; Zn 64: -2.21 1.79 -1.43; O 113: 0.91 -4.52 1.92; Ga 44: 3.07 -0.78 0.68; Zn 66: -0.79 -2.30 4.52; O 146: -1.82 -3.53 3.41; O 154: -0.01 -0.20 -3.30; O 103: 2.02 2.50 0.86; O 137: 2.90 -0.33 2.43; Ga 19: -1.81 -0.58 -3.01; Ga 38: -3.52 -0.88 -0.22; Zn 56: 2.28 -3.57 -0.86; O 136: -1.84 -4.99 0.68; Ga 18: 3.24 2.16 -0.48; Zn 50: 1.70 -0.64 4.82", "about_this_form": ["This form is a minimum in r²SCAN, but not in HSE06. Relaxing it in HSE06 in our DFT code led to another structure, with a move of 0.6 Å. All values here, HSE06's included, are at r²SCAN's structure.", "Its H is bonded as at charge +1, and metals nearby trap the two further electrons. Except in Ga-rich films with no In, such forms nearly always lie over their site's form at +1 in HSE06, even with the Fermi level at the conduction edge."], "atoms": [{"line": "O 1s of atom 137", "is": "the most changed O within 4 Å", "neighbours_(and_how_many_O_each_metal_has)": "Ga at 1.81 Å (4 O), Ga at 1.82 Å (4 O)", "from_the_defect_Å": 3.42, "in_the_perfect_film": "Ga at 1.83 Å (4 O), Ga at 1.84 Å (4 O)", "moved_from_there_Å": 0.31, "initial-state_shift_in_r²SCAN_eV": -0.78, "of_which_the_change_from_the_perfect_film_eV": -0.35, "shift_with_the_hole_eV": {"r²SCAN": -0.66, "LAK": -0.64, "HSE06": -0.68}}, {"line": "Zn 2p of atom 57", "is": "the nearest metal to an H on metal", "neighbours": "O at 1.91, 2.01 and 2.05 Å; H at 1.64 Å; nearest metal Ga at 3.00 Å", "from_the_defect_Å": 1.64, "in_the_perfect_film": "O at 1.94, 1.96, 2.01 and 2.05 Å; nearest metal Ga at 3.01 Å", "moved_from_there_Å": 0.15, "initial-state_shift_in_r²SCAN_eV": 0.09, "of_which_the_change_from_the_perfect_film_eV": 0.2, "shift_with_the_hole_eV": {"r²SCAN": -0.29, "LAK": -0.33, "HSE06": -0.32}}, {"line": "Ga 2p of atom 46", "is": "a metal with a share of the trapped electrons", "neighbours": "O at 1.85, 2.01 and 2.08 Å; nearest metal Zn at 2.57 Å", "from_the_defect_Å": 1.59, "in_the_perfect_film": "O at 1.84, 1.84, 1.89 and 1.95 Å; nearest metal Ga at 2.93 Å", "moved_from_there_Å": 0.39, "s_electrons_gained_in_r²SCAN": 0.16, "initial-state_shift_in_r²SCAN_eV": 0.06, "of_which_the_change_from_the_perfect_film_eV": -0.13, "shift_with_the_hole_eV": {"r²SCAN": -0.49, "LAK": -0.49, "HSE06": -0.52}}], "other_atoms_within_4_Å": {"columns": "the atom (and its neighbours), its distance from the defect in Å, its initial-state shift in r²SCAN, and the change in that from the perfect film, in eV", "rows": ["Zn 69 (2 O and 1 H, was 3 O) 1.51 1.03 0.37", "In 7 (5 O, was 6 O) 2.44 0.38 0.33", "O 107 (InGa2) 2.55 0.61 0.34", "O 127 (Ga2Zn, was GaZn2) 2.62 -0.03 -0.32", "O 134 (Ga2Zn) 2.63 -0.47 -0.20", "Zn 52 (4 O) 2.67 0.16 0.12", "O 145 (InGaZn) 2.73 -0.07 0.01", "O 74 (InGaZn2) 2.79 0.12 -0.02", "O 165 (In2GaZn) 2.91 0.23 0.10", "O 142 (InGaZn2) 2.93 0.25 -0.21", "O 150 (Ga2Zn2) 2.99 0.42 -0.18", "O 162 (GaZn3) 3.01 0.00 -0.14", "Ga 14 (4 O) 3.09 0.27 0.10", "O 132 (InGaZn, was InGa2Zn) 3.15 0.18 0.09", "Zn 64 (4 O) 3.18 0.09 0.10", "O 113 (In2Ga) 3.19 -0.61 -0.13", "Ga 44 (4 O) 3.24 -0.29 -0.23", "Zn 66 (5 O) 3.26 -0.13 -0.07", "O 146 (GaZn2) 3.27 -0.21 -0.02", "O 154 (Ga2Zn) 3.31 0.27 0.13", "O 103 (GaZn2) 3.33 -0.54 -0.27", "Ga 19 (4 O) 3.56 0.17 0.04", "Ga 38 (5 O) 3.63 0.00 0.04", "Zn 56 (4 O) 3.89 0.14 -0.09", "O 136 (In2Ga2) 3.91 0.38 -0.04", "Ga 18 (5 O, was 4 O) 3.92 -0.31 -0.25", "Zn 50 (4 O) 3.98 -0.15 0.14"]}, "initial-state_shifts_in_r²SCAN_of_the_cell's_95_O": {"mean_change_from_the_perfect_film_of_the_16_within_4_Å_eV": -0.07, "greatest_eV": {"here": 0.84, "at_the_same_sites_in_the_perfect_film": 0.83}, "number_over_+0.8_eV": {"here": 1, "at_the_same_sites_in_the_perfect_film": 1}}, "rough_addition_to_the_shifts_beside_the_defect_if_it_were_alone,_with_no_background_or_free_carriers,_as_a_point_charge_in_the_film's_calculated_static_permittivity_eV": -0.23, "mean_seconds_for_one_hole_on_16_vCPUs,_with_the_last_two_starting_from_r²SCAN's_orbitals": {"the start in PBEsol": 276, "r²SCAN": 532, "LAK": 475, "HSE06": 2973}, "run_times": ["r²SCAN ground state, with core levels and field gradients, in VASP, 2 runs (168 atoms): 757 to 1,001 s each on 16 vCPUs (AMD EPYC, Intel Xeon).", "single points with a core hole in r²SCAN, then LAK, then HSE06, in VASP, 3 runs (168 atoms): 4,080 to 4,580 s each on 16 vCPUs (AMD EPYC, Intel Xeon).", "LAK ground state, with core levels and field gradients, in VASP (168 atoms): 1,015 s on 16 vCPUs (Intel Xeon).", "HSE06 ground state, with core levels and field gradients, in VASP (168 atoms): 3,162 s on 16 vCPUs (Intel Xeon)."]}